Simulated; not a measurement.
{"formula": "MoO2F2", "space_group": "Pmc2_1", "property": "second-order optical susceptibility", "method": {"name": "r²SCAN perturbation theory to third order, for the electrons at low frequency with the ions held, on the structure from r²SCAN+rVV10", "program": "The DFT code, with our own scripts for the figures over directions", "known_error": "In our tests on 17 crystals with gaps over 1.5 eV in r²SCAN, a main entry was typically 15% from the one measured with infrared light and at worst 3 times it, in NaNO₂, and small entries were far rougher."}, "notes": ["The response has local fields but no excitons, and keeps r²SCAN's own gap, which is about 3.0 eV on its k-mesh, though a mesh can miss the band edges.", "d is half of χ⁽²⁾, in Voigt's notation with x, y and z along a, b and c. Symmetry, and Kleinman's at low frequency, gives the entries that aren't listed, and all change sign in the inverted crystal.", "A powder's d is Kurtz and Perry's root mean square over orientations, which ignores phase matching. The largest d is a size, without its sign.", "The remaining notes are on the crystal's structure and ground state.", "In a wide-gap oxide of Ti, V, Nb, Ta, Mo or W, the gap in r²SCAN+rVV10 is typically 0 to 15% below the measured edge of absorption, by our tests."], "caution": "The crystal's structure or ground state is in some doubt; see the notes after the results.", "values": {"powder_d_pm_per_V": 5.24, "largest_d_with_pump_and_harmonic_polarised_alike_pm_per_V": 12.2, "light_polarised_for_that_d": "along c", "d_pm_per_V": {"d33": -12.2, "d31": -0.58, "d32": 0.31}, "refractive_indices_for_light_polarised": {"along a": 1.389, "along b": 1.681, "along c": 1.705}, "miller_ratio_pm_per_V": 1.4}, "structure": {"cell": {"a": 6.38, "b": 3.944, "c": 7.793}, "sites": [["Mo", "2a", 0, 0.0614, 0], ["O", "2a", 0, 0.0063, 0.219], ["O", "2a", 0, 0.4935, 0.9765], ["F", "4c", 0.278, 0.0289, 0.4558]], "relaxed_in": "r²SCAN+rVV10", "starting_structure": "a calculated one from the Alexandria database"}, "ground_state": {"method": "r²SCAN+rVV10", "program": "dft", "energy_above_hull_meV_per_atom": 61, "magnetic_order": "none"}, "notes_on_the_results": {"notes": ["Miller's ratio is the powder's d over the cube of the mean linear susceptibility. The run bounds its own numerical error at 0.01 pm/V in an entry of d.", "The remaining notes are on the crystal's structure and ground state.", "The crystal lies 61 meV per atom above another structure of this formula, one from Alexandria in space group Cmcm."]}, "run_times": {"this_property": ["r²SCAN DFPT Raman tensors and χ⁽²⁾ with their ground state (10 atoms, 24 k-points, 160-point k-mesh for the density and further k-points of its own for the field's response): 2.7 min on 16 vCPUs (Intel Xeon)."]}}